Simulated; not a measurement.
{"formula": "Cd3ZnSe4", "space_group": "P-43m", "property": "point defect", "of": {"defect": "Li on Zn's site"}, "method": {"name": "DD-RSH-CAM supercell at one k-point, with the atoms held where r²SCAN+rVV10 left them after a search in PBEsol, and corrected for its size", "program": "VASP 6.6.1, with our DFT code for the band gap and the permittivities, and pydefect 0.10.1 for the correction", "known_error": "Four deep acceptors' levels were 0.4 to 1.2 eV deeper than measured."}, "notes": ["Charges from +1 to −1 were calculated, in a supercell of 48 atoms whose images lie 10.4 Å apart. There, at one mean-value k-point, away from Γ, VASP relaxed seven defect structures with PBEsol, and then, with r²SCAN+rVV10, the best at each charge that the defect held. A relaxation stops, often at its first step in the second functional, once it is predicted to gain under 4 meV more in the first or 8 meV in the second, and that gain is counted. One that runs out of steps may have up to 50 meV left. The size correction (after Kumagai and Oba) uses a static permittivity of 9.8.", "This Li has no valence electron left to give once the defect's charge is −1, so at +1 the further holes are on the host's atoms, some of which may have formed a new bond. Only the nearest neighbours are listed, so longer bonds may be left out.", "The remaining notes are on the crystal's structure and ground state.", "The gap in r²SCAN+rVV10 is typically 20 to 30% too narrow, by our tests."], "values": {"host_band_gap_eV": 2.21, "stable_charges": [1, -1], "transition_levels": [{"charges": "+1/-1", "above_valence_band_eV": 0.31, "below_conduction_band_eV": 1.9}]}, "structure": {"cell": {"a": 5.984}, "sites": [["Cd", "3c", 0, 0.5, 0.5], ["Zn", "1a", 0, 0, 0], ["Se", "4e", 0.2376, 0.2376, 0.2376]], "relaxed_in": "r²SCAN+rVV10", "starting_structure": "a calculated one from the Materials Project"}, "ground_state": {"method": "r²SCAN+rVV10", "program": "our DFT code", "energy_above_hull_meV_per_atom": 9, "magnetic_order": "none"}, "notes_on_the_results": {"notes": ["VASP then ran DD-RSH-CAM on three of the defect's structures and on the perfect cell, with the atoms held. Those are the states that were stable in r²SCAN or might become so, and the hybrid hasn't tested any other charge. The valence-band top is the perfect cell's highest level, moved by r²SCAN's step from its k-point to the true top, and the gap of 2.2 eV is DD-RSH-CAM's by our DFT code. DD-RSH-CAM's share of exact exchange falls from 100% at short range to 15% at long range, which is the inverse of the crystal's electronic permittivity, and is half way between at 0.4 Å.", "As the Fermi level rises through the gap, the defect's charge goes from +1 to −1. (+1/−1) lies 0.31 eV above the valence-band top and 1.90 eV below the conduction-band bottom. It takes more than one electron at once (negative U), and there the charge 0 lies 0.20 eV higher.", "Counting from the valence-band top, the study from r²SCAN+rVV10's energies, in HSE06's gap of 1.7 eV, has (0/−1) shallow, about 0.11 eV from the valence-band top by a hydrogen-like model.", "At a charge of −1, it has 4 Se at 2.51 Å, where Zn had 4 Se at 2.46 Å. At a charge of +1, it has 4 Se at 2.39 to 2.54 Å, where Zn had 4 Se at 2.46 Å, and lies 0.6 Å off the site, and 2 Se atoms have moved 0.8 Å off their sites."]}, "run_times": {"this_property": ["Our DFT code, r²SCAN DFPT permittivity and Born charges with their ground state (8 atoms, 108 k-points, 500-point k-mesh for the density and further k-points of its own for the field's response): 2.0 min on 4 vCPUs (Intel Xeon Platinum 8488C).", "Our DFT code, RPA@r²SCAN dielectric matrix at one q-point with its ground state (8 atoms, 4 k-points, 894 empty bands, 150 eV screening cutoff): 12 s on 16 vCPUs (Intel Xeon).", "Our DFT code, DD-RSH-CAM single point (8 atoms, 5×5×5 k-mesh): 24 s on 16 vCPUs (AMD EPYC).", "Our DFT code, r²SCAN single point, 2 runs (8 atoms): 8 s (54 k-points) and 8 s (256 k-points) on 4 vCPUs (AMD EPYC).", "Our DFT code, r²SCAN single point with band energies, 3 runs (8 atoms): from 5 s (5×5×5 k-mesh, bands at 4 k-points) to 9 s (54 k-points, bands at 19 k-points) on 4 vCPUs (AMD EPYC), summing to 21 s.", "Our DFT code, HSE06 single point (8 atoms, 5×5×5 k-mesh): 32 s on 16 vCPUs (AMD EPYC).", "Our DFT code, r²SCAN DFPT Γ-point phonons, permittivity and Born charges with their ground state (8 atoms, 108 k-points, 500-point k-mesh for the density and further k-points of its own for the field's response): 44 s on 16 vCPUs (AMD EPYC).", "pydefect, finite-size charge corrections, 14 runs: 2 to 4 s each on 4 vCPUs, summing to 37 s.", "Its runs, timed or not, include those on the perfect crystal, and the semilocal search for the defect's structures."]}}